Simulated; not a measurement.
{"material": "amorphous As₁₄Ge₁₁Se₄₈Te₂₇", "nominal_atomic_percent": {"As": 14.0, "Ge": 11.0, "Se": 48.0, "Te": 27.0}, "how_its_cells_were_made": "A learned potential (a NEP) cooled 6 melts of about 100 atoms (starting temperature 1200 K) at 0.7 K/ps, under 0.3 GPa, and another, PET-MAD, annealed them. VASP, in r²SCAN+rVV10 without spin, then relaxed each glass's atoms and volume at 0 K. The melts were cooled under a load, which was chosen to bring six trial glasses near their measured densities. So fast a quench leaves more disorder than a real glass has, and the composition may really crystallise or unmix.", "cell": "Number 5 of 6. One cell's values scatter about the glass's.", "atoms_in_the_cell": {"As": 14, "Ge": 11, "Se": 48, "Te": 27}, "structure": {"method": "A learned potential's quench, last relaxed in r²SCAN+rVV10 by our DFT code.", "cubic_cell_side_angstrom": 14.832, "positions_angstrom": {"As": [[8.19, 13.23, 6.28], [1.95, 0.39, 9.09], [7.06, 9.81, 13.15], [9.01, 12.01, 0.25], [0.83, 2.96, 6.52], [13.97, 1.34, 14.72], [2.6, 3.98, 1.88], [9.11, 12.19, 11.15], [13.7, 11.1, 2.63], [13.66, 14.47, 11.22], [11.76, 2.3, 12.31], [10.18, 11.85, 2.46], [11.96, 5.49, 2.53], [6.32, 11.73, 9.01]], "Ge": [[6.3, 4.83, 4.39], [5.93, 5.7, 8.11], [7.43, 4.74, 11.43], [3.04, 9.04, 3.06], [2.26, 11.96, 2.93], [8.22, 1.59, 5.69], [2.88, 11.68, 9.78], [0.1, 10.44, 11.66], [3.43, 6.59, 5.62], [0.54, 6.51, 3.06], [3.37, 1.23, 0.65]], "Se": [[0.12, 9.24, 13.73], [3.97, 10.78, 1.77], [12.67, 10.26, 7.56], [12.62, 3.32, 14.38], [13.85, 1.65, 7.47], [2.77, 1.85, 7.29], [13.75, 7.43, 12.76], [2.86, 13.94, 14.71], [9.67, 2.93, 7.06], [13.0, 4.99, 8.7], [5.5, 4.75, 12.87], [11.1, 4.27, 11.1], [2.16, 7.41, 1.58], [1.72, 12.21, 11.78], [8.7, 8.12, 12.83], [1.08, 6.96, 5.37], [13.69, 12.74, 4.45], [6.77, 0.24, 6.99], [10.49, 5.62, 4.46], [7.73, 2.97, 9.88], [7.69, 13.98, 0.68], [2.8, 1.78, 2.9], [7.32, 10.39, 0.66], [0.44, 12.52, 1.49], [12.05, 11.74, 0.98], [13.25, 7.54, 2.74], [1.45, 10.2, 4.37], [5.14, 8.53, 14.01], [9.37, 14.63, 4.64], [3.99, 4.39, 4.96], [3.15, 13.68, 4.31], [4.75, 8.2, 4.49], [1.51, 10.48, 8.27], [12.93, 11.45, 10.98], [5.69, 1.76, 0.4], [10.35, 12.94, 9.24], [3.62, 13.57, 8.5], [9.4, 4.69, 12.74], [3.82, 6.86, 7.95], [0.3, 4.22, 2.62], [7.19, 2.7, 3.83], [7.28, 6.06, 6.17], [12.85, 14.33, 13.51], [4.82, 10.45, 10.38], [9.95, 9.47, 2.82], [2.27, 3.08, 14.46], [8.29, 10.46, 9.7], [13.9, 2.09, 11.18]], "Te": [[6.7, 11.84, 4.58], [9.31, 0.94, 14.73], [11.47, 3.4, 5.37], [5.46, 13.87, 3.27], [11.72, 7.64, 10.2], [10.96, 9.78, 11.88], [9.83, 7.25, 8.26], [10.5, 1.91, 2.2], [11.89, 12.2, 6.15], [9.38, 9.26, 5.26], [11.48, 0.28, 9.83], [12.93, 0.62, 2.22], [6.41, 6.31, 2.24], [1.97, 4.71, 10.74], [0.55, 5.16, 8.28], [8.32, 4.87, 0.9], [10.41, 6.62, 0.73], [0.07, 14.17, 7.63], [6.89, 13.76, 10.6], [0.01, 5.09, 12.64], [4.86, 13.48, 12.78], [11.76, 8.21, 6.2], [1.01, 8.66, 9.97], [7.28, 6.98, 10.06], [5.46, 3.19, 8.73], [4.25, 6.9, 12.3], [5.39, 1.36, 12.75]]}}, "density": {"method": "The volume that VASP's r²SCAN+rVV10 gave after the learned potential's quench.", "known_error": "It was about 4% under the measured density in 32 chalcogenide glasses and films.", "g_per_cm3": 4.62}, "thermal_conductivity": {"method": "Calculated by the harmonic theory of Allen and Feldman, in r²SCAN+rVV10 without spin, by our plane-wave PAW DFT code. That relaxed the cell's atoms again at its volume, to 0.003 eV/Å, and found its force constants by perturbation theory, at 300 eV and Γ. They were interpolated to 4×4×4 wavevectors, with the long-ranged forces of the Born charges. A mode's diffusivity sums its couplings to the others by the heat flux, and we gave that sum's delta function a Gaussian's standard deviation of 0.33 meV, which is four spacings of the lower half of the modes. The modes have Bose–Einstein statistics, and the structure is frozen at every temperature. Anharmonicity, the long free paths of sound waves, any electrons' heat and a film's interfaces are left out.", "known_error": "It usually reads low, and it failed its check on changes. For about 35 chalcogenide glasses and films at room temperature, it gave a median of about 0.75 of the measured value, and 0.6 to 1.15 for eight in ten. Most bulk selenides read about 0.7, as did Ge₂Sb₂Te₅, the best-measured film, while one laboratory's films and two Te-rich glasses mostly read high. It followed the changes among bulk Ge–Ga–Se glasses, but among like tellurides it did worse than assuming none. Other temperatures are unchecked, and many such glasses soften or crystallise below 600 K.", "cautions": ["Some of these results are doubtful; see the notes after them."], "at_300_k_w_per_m_k": 0.126, "along_x_y_and_z_at_300_k_w_per_m_k": [0.146, 0.132, 0.0989], "by_temperature_w_per_m_k": {"100 K": 0.118, "150 K": 0.122, "200 K": 0.124, "250 K": 0.125, "300 K": 0.126, "400 K": 0.126, "500 K": 0.126, "600 K": 0.127}, "notes_on_the_results": {"cautions": ["In this cell, some interpolated modes away from Γ are imaginary, and are left out."]}}, "dielectric_response": {"method": "Perturbation theory in r²SCAN+rVV10 by our DFT code, on one shifted k-point, with the ions' part from the harmonic modes at Γ. One soft mode can dominate that part in a cell.", "known_error": "These weren't checked against measurements, and defect levels in a quenched cell's gap can inflate them. In 99 chalcogenide cells the electronic constant was a median 6% above that of a method in VASP, and the static one 9%.", "electronic_dielectric_constant": 8.92, "static_dielectric_constant": 14.5, "mean_born_charges_e": {"As": 1.34, "Ge": 2.53, "Se": -1.17, "Te": 0.35}}, "run_times": ["r²SCAN+rVV10 relaxation, perturbation theory with a field and Allen–Feldman sums in our DFT code (100 atoms): 3,125 s on 16 vCPUs (AMD EPYC)."]}